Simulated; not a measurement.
{"formula": "Al2SeO6", "space_group": "Pnnm", "property": "lattice thermal conductivity", "of": {"temperature_K": 300}, "method": {"name": "the phonons' Boltzmann equation with three-phonon, four-phonon and isotope scattering, and wave-like tunnelling between branches, on forces from r²SCAN", "program": "The DFT code, phono3py 4.13 and FourPhonon 1.3, with our own scripts for the force constants", "known_error": "In our test of r²SCAN near 300 K on 44 crystals that are bonded in three dimensions, it lay typically 13% above single crystals' measured values and 50% above polycrystals', and one in ten was off by a factor of 2."}, "notes": ["The conductivity is a mean over directions, for the perfect lattice as it is at 0 K, whether or not that survives to this temperature.", "The force constants were fitted to the forces in 78 randomly displaced supercells, with Born charges found by perturbation theory with r²SCAN.", "The strongest bonds set the cubic forces' share, which says little of a loosely held atom.", "The carriers' medians are weighted by the heat that each mode carries, and that of the free path needn't be the product of the other two. These medians follow whichever modes still carry the heat, so more scattering can raise them.", "Branches are counted from the lowest at each wavevector.", "The phonons' mesh has 405 wavevectors, and a listed mode's share of the heat is that of all its equivalent wavevectors together. The modes nearest Γ also stand for the longer waves that the mesh misses, so their shares, and those of the lowest frequencies, depend on the mesh.", "Tunnelling between branches is in the conductivity, and is left out of the shares of the heat and of the medians.", "The grains' walls are taken to scatter every phonon. The values by axis within one grain include tunnelling.", "The crystal is taken as perfectly ordered, and any mixing of its elements on one kind of site, as in a solid solution, would usually lower the conductivity, and greatly if their masses differ widely.", "An element's sites are numbered in the order in which the structure lists them.", "Wavevectors q are in the reciprocal axes of the conventional cell.", "The remaining notes are on the crystal's structure and ground state.", "The gap in r²SCAN is typically 20 to 30% too narrow, by our tests."], "values": {"conductivity_W_per_m_K": 27, "conductivity_by_axis_W_per_m_K": {"a": 23, "b": 30, "c": 28}, "isotopically_pure_conductivity_W_per_m_K": 28, "conductivity_in_100_nm_grains_W_per_m_K": 15, "conductivity_by_axis_within_one_100_nm_grain_W_per_m_K": {"a": 10, "b": 18, "c": 16}, "frequency_below_which_heat_is_carried_in_100_nm_grains_cm-1": {"50%": 153, "90%": 353}, "percent_of_heat_by_the_lowest_three_branches_in_100_nm_grains": 57, "lattice_thermal_diffusivity_mm2_per_s": 9.6, "isochoric_heat_capacity_MJ_per_m3_K": 2.82, "heat_carriers": {"median_free_path_nm": 70, "median_speed_km_per_s": 4.6, "median_lifetime_ps": 13, "percent_of_heat_capacity_that_carries_half_the_heat": 1.2}, "frequency_below_which_heat_is_carried_cm-1": {"50%": 109, "90%": 256}, "percent_of_heat_by_frequency_cm-1": {"0 to 100": 42, "100 to 150": 24, "150 to 200": 16, "200 to 250": 7, "250 to 300": 3, "300 to 350": 2, "350 to 400": 2, "over 400": 4}, "percent_of_heat_by_branch": {"1": 28, "2": 19, "3": 26, "4": 6, "5": 8, "6": 2, "7 to 54": 11}, "modes_that_carry_the_most_heat": [{"branch": 3, "at": "q = (1/9, 0, 0)", "equivalent_wavevectors": 2, "frequency_cm-1": 58, "speed_km_per_s": 6.7, "lifetime_ps": 120, "percent_of_heat": 4.5}, {"branch": 1, "at": "q = (1/9, 0, 1/5)", "equivalent_wavevectors": 4, "frequency_cm-1": 52, "speed_km_per_s": 4.4, "lifetime_ps": 120, "percent_of_heat": 3.3}, {"branch": 3, "at": "q = (0, 0, 1/5)", "equivalent_wavevectors": 2, "frequency_cm-1": 79, "speed_km_per_s": 9.2, "lifetime_ps": 42, "percent_of_heat": 3.0}, {"branch": 1, "at": "q = (1/9, 1/9, 0)", "equivalent_wavevectors": 4, "frequency_cm-1": 56, "speed_km_per_s": 4.8, "lifetime_ps": 72, "percent_of_heat": 2.4}, {"branch": 3, "at": "q = (0, 1/9, 0)", "equivalent_wavevectors": 2, "frequency_cm-1": 76, "speed_km_per_s": 9.7, "lifetime_ps": 30, "percent_of_heat": 2.2}, {"branch": 1, "at": "q = (1/9, 1/9, 1/5)", "equivalent_wavevectors": 8, "frequency_cm-1": 64, "speed_km_per_s": 4.4, "lifetime_ps": 44, "percent_of_heat": 2.2}, {"branch": 3, "at": "q = (1/9, 1/9, 1/5)", "equivalent_wavevectors": 8, "frequency_cm-1": 121, "speed_km_per_s": 8.2, "lifetime_ps": 12, "percent_of_heat": 2.1}, {"branch": 3, "at": "q = (1/9, 1/9, 0)", "equivalent_wavevectors": 4, "frequency_cm-1": 93, "speed_km_per_s": 8.4, "lifetime_ps": 21, "percent_of_heat": 2.1}], "heat_capacity_weighted_anharmonic_linewidth_percent_of_frequency": 0.75, "cubic_forces_at_classical_thermal_displacements_percent_of_harmonic": 10, "four_phonon_percent_of_heat_carrying_phonons_scattering": 2, "tunnelling_percent_of_conductivity": 1}, "structure": {"cell": {"a": 4.474, "b": 4.775, "c": 7.928}, "sites": [["Al", "4e", 0, 0, 0.1912], ["Se", "2c", 0, 0.5, 0], ["O", "4g", 0.1995, 0.1852, 0], ["O", "8h", 0.2257, 0.6632, 0.163]], "relaxed_in": "r²SCAN", "starting_structure": "a calculated one from the Alexandria database"}, "ground_state": {"method": "r²SCAN", "program": "dft", "energy_above_hull_meV_per_atom": 38, "magnetic_order": "none"}, "notes_on_the_results": {"notes": ["The conductivity would be 2% higher without four-phonon scattering, and unchanged in the relaxation-time approximation.", "Our own correction for the longest sound waves, which phono3py's mesh samples poorly, gives 15% of the conductivity.", "By the fitted force constants, the lowest optical mode at Γ is 173 cm⁻¹, with 68% of its kinetic energy on O (59% on O2) and 32% on Al; and the lowest mode of the waves that double the cell, at q = (0, 0, 1/2), is 102 cm⁻¹, moving the atoms mostly along a, with 39% of its kinetic energy on O (27% on O2 and 12% on O1), 37% on Se and 24% on Al. A mode can be low because its atoms are heavy, so these shares needn't show which atom is held most loosely.", "A separate calculation of its harmonic spectrum, by frozen waves, found no imaginary mode at its own wavevectors."]}, "run_times": {"this_property": ["Drawing of randomly displaced supercells: 4 s on 4 vCPUs (AMD EPYC).", "r²SCAN single point, 26 runs: from 13 s (54 atoms, 6 k-points) to 20 s (54 atoms, 9 k-points) on 4 vCPUs (AMD EPYC), summing to 7.4 min.", "r²SCAN single point, 56 runs: from 6 s (54 atoms, 12 k-points) to 16 s (90 atoms, 2×2×2 k-mesh) on 16 vCPUs (AMD EPYC), summing to 10 min.", "r²SCAN DFPT permittivity and Born charges with their ground state (18 atoms, 75 k-points, further k-points of its own for the field's response): 12 s on 16 vCPUs (AMD EPYC).", "phono3py and FourPhonon, phonon Boltzmann transport with three-phonon scattering and randomly sampled four-phonon processes, after a fit of force constants to given forces (18 atoms, 405 three-phonon q-points): 3.9 min on 16 vCPUs (AMD EPYC).", "Together these used 4.3 vCPU-hours."]}}